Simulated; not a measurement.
{"formula": "InGa6Sn", "space_group": "Amm2", "property": "Mössbauer parameters", "of": {"nucleus": "119Sn"}, "method": {"name": "r²SCAN", "program": "dft", "known_error": "In our tests its isomer shifts missed 27 measured ones by 0.12 mm/s on average, and its splittings were typically a quarter off, and too large for tin(II)."}, "notes": ["The parameters are for atoms at rest. Velocities are for the γ ray of 23.87 keV. The splitting has the sign of eQVzz, for the excited level's tabulated quadrupole moment Q of −132 mb (Stone, IAEA, INDC(NDS)-0833, 2021).", "The isomer shift is against CaSnO₃ or SnO₂, from the density at the nucleus by a straight line that is fitted to the measured shifts of 27 sites. How well it ranks similar crystals hasn't been tested.", "Spin–orbit coupling is left out, which can move the gradients at and beside In and Sn. In our tests it moved some heavy elements' by next to nothing, and Bi's in Bi₂Se₃ by over half.", "The remaining notes are on the crystal's structure and ground state.", "r²SCAN puts grey tin, the reference for Sn, about 0.1 eV per atom too far below white tin, the metal (against the real difference in Mehl et al., arXiv:2010.07168). So a metal's formation energy can be about 0.1 eV too high for each Sn atom, as our fit to measured intermetallics also finds, with a wide scatter. That changes its energy above the hull only where elemental Sn is a competing phase."], "caution": "The crystal's structure or ground state is in some doubt; see the notes after the results.", "values": {"sites": {"Sn": {"isomer_shift_mm_per_s": 2.38, "quadrupole_splitting_mm_per_s": 0.8, "Vzz_1e21_V_per_m2": -9.56, "asymmetry": 0.15, "Vzz_axis": "along a (towards a neighbouring Ga)"}}}, "structure": {"cell": {"a": 5.44, "b": 6.717, "c": 9.041}, "sites": [["In", "2a", 0, 0, 0], ["Ga", "2a", 0, 0, 0.4276], ["Ga", "2b", 0.5, 0, 0.8293], ["Ga", "4d", 0, 0.1955, 0.7125], ["Ga", "4e", 0.5, 0.303, 0.6268], ["Sn", "2b", 0.5, 0, 0.4131]], "relaxed_in": "r²SCAN", "starting_structure": "a calculated one from the Alexandria database"}, "ground_state": {"method": "r²SCAN", "program": "dft", "energy_above_hull_meV_per_atom": 132, "magnetic_order": "none"}, "notes_on_the_results": {"notes": ["By Löwdin's projections, Sn's valence shell holds 1.34 s and 2.30 p electrons, of which the p orbital along the axis of Vzz holds 0.83 electrons, and the two across it 0.74 each on average. These counts move charge from anions to cations, so they compare only between sites with like neighbours, and to about 0.03 electron. In our tests an imbalance of under 0.2 electron followed the gradient poorly. In a few test crystals an s electron was worth about +3.6 mm/s of shift, and a p electron −0.4.", "The remaining notes are on the crystal's structure and ground state.", "The crystal's relaxation moved far from the starting structure."]}, "run_times": {"this_property": ["r²SCAN single point with electric field gradients, 2 runs (8 atoms): 18 s (1,152 k-points) and 36 s (2,304 k-points) on 16 vCPUs (AMD EPYC).", "r²SCAN single point (8 atoms, 576 k-points): 45 s on 4 vCPUs (AMD EPYC).", "Together these used 17 vCPU-minutes."]}}